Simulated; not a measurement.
{"formula": "Sr2AlO4", "space_group": "I4/mmm", "property": "shifts of the vibrations at Γ with pressure", "method": {"name": "harmonic modes at Γ, from force constants by displacements in r²SCAN, in cells with 2% less and more volume, with the shape and atoms relaxed, in the same magnetic order", "program": "The DFT code, with our own scripts for the modes and their slopes", "known_error": "In our only test on a metal, Sb, the slope was nearly twice the measured one, while in 14 insulators without moments, half of 62 measured slopes, all under 10 cm⁻¹ per GPa, were met within 0.4."}, "notes": ["A Grüneisen parameter is −d ln ν/d ln V, and a slope is that times the frequency over the bulk modulus, both at zero pressure and 0 K.", "In our tests, two codes' Grüneisen parameters differed by up to 0.15 for lines above 170 cm⁻¹, and mostly by up to 0.4 for those from 90 to 150, and none under 90 was compared. For a line near 90 cm⁻¹ that pressure softens fast, they were −5.9 and −4.4.", "In our tests on 20 non-magnetic metals in r²SCAN, 1.5 times the k-points along each axis changed the highest line's Grüneisen parameter by 3% or less in 18, and by 10 and 14% in the other two.", "The k-points can move a metal's low modes far: in our tests a denser mesh raised one by half in one metal, and made a large imaginary one real in another.", "The remaining notes are on the crystal's structure and ground state.", "r²SCAN can give a metal moments that are too large, or that the real one lacks, and can choose the wrong order."], "caution": "Some of these results are doubtful; see the notes after them.", "structure": {"cell": {"a": 3.804, "c": 12.439}, "sites": [["Sr", "4e", 0, 0, 0.3574], ["Al", "2a", 0, 0, 0], ["O", "4c", 0, 0.5, 0], ["O", "4e", 0, 0, 0.1548]], "relaxed_in": "r²SCAN", "starting_structure": "a calculated one from the Alexandria database"}, "values": {"highest_mode_slope_cm-1_per_GPa": 11.1, "highest_mode_gruneisen_parameter": 2.23, "least_gruneisen_parameter_of_modes_from_50_cm-1": 0.33, "modes": [{"frequency_cm-1": 128, "symmetry": "Eg", "allowed_in": "Raman", "gruneisen_parameter": 1.7, "slope_cm-1_per_GPa": 1.7, "kinetic_energy_and_motion": "Sr 99%"}, {"frequency_cm-1": 193, "symmetry": "A1g", "allowed_in": "Raman", "gruneisen_parameter": 1.7, "slope_cm-1_per_GPa": 2.6, "kinetic_energy_and_motion": "Sr 100%"}, {"frequency_cm-1": 207, "symmetry": "Eu", "allowed_in": "infrared", "gruneisen_parameter": 2.18, "slope_cm-1_per_GPa": 3.6, "kinetic_energy_and_motion": "O 53%, Sr 33%"}, {"frequency_cm-1": 240, "symmetry": "A2u", "allowed_in": "infrared", "gruneisen_parameter": 2.41, "slope_cm-1_per_GPa": 4.6, "kinetic_energy_and_motion": "O 44%, Sr 34%, Al 22%"}, {"frequency_cm-1": 258, "symmetry": "Eg", "allowed_in": "Raman", "gruneisen_parameter": 1.37, "slope_cm-1_per_GPa": 2.8, "kinetic_energy_and_motion": "O 99%"}, {"frequency_cm-1": 304, "symmetry": "Eu", "allowed_in": "infrared", "gruneisen_parameter": 0.84, "slope_cm-1_per_GPa": 2.1, "kinetic_energy_and_motion": "O 88%"}, {"frequency_cm-1": 317, "symmetry": "B2u", "allowed_in": "neither Raman nor infrared", "gruneisen_parameter": 1.03, "slope_cm-1_per_GPa": 2.6, "kinetic_energy_and_motion": "O 100%"}, {"frequency_cm-1": 426, "symmetry": "A2u", "allowed_in": "infrared", "gruneisen_parameter": 0.33, "slope_cm-1_per_GPa": 1.1, "kinetic_energy_and_motion": "Al 59%, O 41%; stretches Al–O"}, {"frequency_cm-1": 427, "symmetry": "Eu", "allowed_in": "infrared", "gruneisen_parameter": 1.14, "slope_cm-1_per_GPa": 3.9, "kinetic_energy_and_motion": "Al 52%, O 48%"}, {"frequency_cm-1": 475, "symmetry": "A1g", "allowed_in": "Raman", "gruneisen_parameter": 1.01, "slope_cm-1_per_GPa": 3.9, "kinetic_energy_and_motion": "O 100%; stretches Al–O"}, {"frequency_cm-1": 493, "symmetry": "A2u", "allowed_in": "infrared", "gruneisen_parameter": 1.14, "slope_cm-1_per_GPa": 4.5, "kinetic_energy_and_motion": "O 92%; stretches Al–O"}, {"frequency_cm-1": 617, "symmetry": "Eu", "allowed_in": "infrared", "gruneisen_parameter": 2.23, "slope_cm-1_per_GPa": 11.1, "kinetic_energy_and_motion": "O 87%; stretches Al–O"}], "bulk_modulus_GPa": 124, "percent_change_of_axes_for_1_percent_of_volume": {"a": 0.36, "c": 0.28}}, "ground_state": {"method": "r²SCAN", "program": "dft", "energy_above_hull_meV_per_atom": 60, "magnetic_order": "ferromagnetic"}, "notes_on_the_results": {"notes": ["If it's really a metal, free electrons largely hide the infrared lines.", "A separate calculation of its harmonic spectrum, by frozen waves, found no imaginary mode at its own wavevectors.", "The remaining notes are on the crystal's structure and ground state.", "The crystal's carriers and moments are those of holes in its anions' p bands. A functional without exact exchange spreads such holes too far, and so can a hybrid on the same symmetric structure. A real crystal would probably trap them, on single anions or in bonds between two, and not be a magnetic metal."]}, "run_times": {"this_property": ["r²SCAN relaxation in a fixed cell, 7 runs (7 atoms, 972 k-points, spin-polarised): from 10 s (2 steps) to 13 s (4 steps) on 16 vCPUs (AMD EPYC), summing to 79 s.", "r²SCAN finite-difference Γ-point phonons with their ground state, 3 runs (7 atoms, 972 k-points, spin-polarised): 1.7 to 2.8 min each on 16 vCPUs (AMD EPYC), summing to 6.8 min.", "Together these used 2.2 vCPU-hours."]}}